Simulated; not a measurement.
{"formula": "BaSrTe2", "space_group": "P4/mmm", "property": "refractive index and optical absorption", "method": {"name": "r²SCAN with spin–orbit coupling, by independent particles, with the shift that would give HSE06's gap without the coupling, and without excitons, local fields or phonons", "program": "dft", "known_error": "In our tests it missed 15 measured gaps of compounds of Tl, Pb or Bi by 0.4 eV on average, mostly too low, and eight refractive indices were 4% too high."}, "notes": ["Each transition is smeared by 0.1 eV, which limits how well an onset is placed.", "The onsets share the error of HSE06's gap. In our tests on 150 semiconductors to which it gave 1 to 4 eV, HSE06 missed the measured gap by 0.3 eV on average, and was up to about 1 eV too narrow in ionic ones.", "The remaining notes are on the crystal's structure and ground state.", "The gap in r²SCAN+rVV10 is typically 20 to 30% too narrow, by our tests.", "With spin–orbit coupling a gap in r²SCAN+rVV10 is usually too narrow, so it needn't be nearer the real one than the gap without."], "caution": "Some of these results are doubtful; see the notes after them.", "values": {"refractive_index_at_long_wavelengths": 2.33, "electronic_permittivity": 5.44, "refractive_index_at_589_nm": 2.54, "refractive_index_at_589_nm_by_polarisation": {"across c": 2.55, "along c": 2.54}, "birefringence_at_long_wavelengths": 0.001, "birefringence_at_589_nm": 0.007, "abbe_number": null, "onset_of_direct_absorption_at_1_per_μm_eV": 2.53, "onset_above_band_gap_eV": 0.45, "onset_of_direct_absorption_at_10_per_μm_eV": 3.08, "direct_absorption_at_589_nm_per_μm": 0.054, "efficiency_of_an_ideal_solar_cell_0.5_μm_thick_by_direct_absorption_percent": 11.3}, "structure": {"cell": {"a": 4.848, "c": 6.855}, "sites": [["Ba", "1a", 0, 0, 0], ["Sr", "1d", 0.5, 0.5, 0.5], ["Te", "1b", 0, 0, 0.5], ["Te", "1c", 0.5, 0.5, 0]], "relaxed_in": "r²SCAN+rVV10", "starting_structure": "a calculated one from the Alexandria database"}, "ground_state": {"method": "r²SCAN+rVV10", "program": "dft", "energy_above_hull_meV_per_atom": 24, "magnetic_order": "none"}, "notes_on_the_results": {"notes": ["Every transition is moved up by 0.33 eV, which without the coupling would make the least direct gap 2.35 eV, as in HSE06. The coupling narrows r²SCAN's least direct gap by 0.27 eV, to 1.75 eV, which the shift makes 2.08 eV. It narrows r²SCAN's band gap by 0.27 eV, and the same change turns the 2.35 eV in HSE06 into 2.08 eV.", "Direct absorption that is under 1 per μm, but can still matter in a thick piece, begins at the least direct gap of 2.08 eV.", "The polarisations' onsets lie close together: their spread, from where one reaches 1 per μm to where all do, is 0.01 eV.", "Up to 9 eV, the mean ε₂, smoothed by 0.1 eV, has a peak of 8.0 at 6.4 eV.", "Light of 589 nm lies above the direct gap, so the index there is the real part of a complex one, which we haven't tested and which can change fast with the wavelength. The mean index rises by 0.2514 from 656 to 486 nm, for an Abbe number of 6.1, which doesn't count, since the crystal absorbs at or near those wavelengths.", "Sunlight (AM1.5G) offers 12.9 mA/cm² above the band gap of 2.08 eV, of which a film 500 nm thick on a mirror, with no reflection at its front, absorbs 6.9. With only the radiative loss of a perfect absorber with that gap, a film's efficiency would be 11.3%.", "Without the coupling, by the same functional and shift, absorption would reach 1 per μm at 2.72 eV, which is 0.37 eV above its band gap of 2.35 eV; the spread between polarisations would be 0.09 eV; the index at 589 nm would be 2.52; a film's efficiency would be 8.8%.", "The remaining notes are on the crystal's structure and ground state.", "Another structure of this formula, one from Alexandria in space group R-3m, lies 18 meV per atom below the crystal."]}, "run_times": {"this_property": ["r²SCAN single point, 2 runs (4 atoms): 6 s (64 k-points) and 8 s (256 k-points) on 4 vCPUs (AMD EPYC).", "r²SCAN single point with band energies, 2 runs (4 atoms, 64 k-points): 7 s (bands at 6 k-points) and 8 s (bands at 61 k-points) on 4 vCPUs (AMD EPYC).", "HSE06 single point (4 atoms, 64 k-points): 8 s on 16 vCPUs (AMD EPYC).", "r²SCAN+SOC single point with band energies (4 atoms, 64 k-points, with a search for the band edges over many further k-points): 7 s on 16 vCPUs (AMD EPYC).", "r²SCAN+SOC single point with independent-particle optics (4 atoms, 108 k-points, 13,500-point k-mesh for the optics, 128 bands): 4.7 min on 16 vCPUs (AMD EPYC).", "r²SCAN single point with independent-particle optics (4 atoms, 108 k-points, 13,500-point k-mesh for the optics, 64 bands): 38 s on 16 vCPUs (AMD EPYC).", "r²SCAN single point with independent-particle optics (4 atoms, 96 k-points, 48-point k-mesh for the optics, 64 bands, k·p interpolation between the k-points): 26 s on 4 vCPUs (AMD EPYC).", "Together these used 93 vCPU-minutes."]}}